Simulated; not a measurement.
{"formula": "Mg2CrV3S8", "space_group": "R-3m", "property": "electric field gradients and quadrupole couplings", "method": {"name": "r²SCAN", "program": "dft", "known_error": "In our tests on 74 crystals, none a known magnet or with a U, 83 quadrupole couplings lay typically 10% from the measured ones, but small ones can be far off, and in four salts with nearly degenerate d orbitals Fe's Mössbauer splittings were mostly 1.6 to 3 times too large."}, "notes": ["The gradients are for atoms at rest. Vzz is the tensor's principal value of largest size. A coupling is the size of eQVzz/h, for the isotope's tabulated quadrupole moment Q (Stone, IAEA, INDC(NDS)-0833, 2021). A site's number counts its element's sites in the structure's order.", "The gradients are those of the magnetic state, whose order, uneven filling of the orbitals or slight distortion can give a site a gradient or an asymmetry that the structure's symmetry forbids. Where it makes a site's atoms differ, the largest is given. An NQR line leaves out the hyperfine field of that order, which would split it.", "The remaining notes are on the crystal's structure and ground state.", "r²SCAN can choose the wrong magnetic order, or give one to a crystal that really has none."], "caution": "The crystal's structure or ground state is in some doubt; see the notes after the results.", "values": {"sites": {"Mg": {"Vzz_1e21_V_per_m2": 0.23, "asymmetry": 0.0, "isotope": "25Mg", "quadrupole_coupling_size_MHz": 1.08, "highest_NQR_line_MHz": 0.325}, "Cr": {"Vzz_1e21_V_per_m2": -1.25, "asymmetry": 0.0, "isotope": "53Cr", "quadrupole_coupling_size_MHz": 4.52, "highest_NQR_line_MHz": 2.26}, "V": {"Vzz_1e21_V_per_m2": -7.31, "asymmetry": 0.21, "Vzz_axis": "at 89° to its shortest bond (to S)", "isotope": "51V", "quadrupole_coupling_size_MHz": 9.19, "highest_NQR_line_MHz": 1.96}, "S1": {"Vzz_1e21_V_per_m2": -1.56, "asymmetry": 0.0, "isotope": "33S", "quadrupole_coupling_size_MHz": 2.62, "highest_NQR_line_MHz": 1.31}, "S2": {"Vzz_1e21_V_per_m2": 0.92, "asymmetry": 0.16, "isotope": "33S", "quadrupole_coupling_size_MHz": 1.55, "highest_NQR_line_MHz": 0.779}}}, "structure": {"cell": {"a": 7.176, "c": 18.021}, "sites": [["Mg", "6c", 0, 0, 0.3744], ["Cr", "3a", 0, 0, 0], ["V", "9d", 0.5, 0, 0.5], ["S", "6c", 0, 0, 0.2389], ["S", "18h", 0.1503, 0.8497, 0.0855]], "relaxed_in": "r²SCAN", "starting_structure": "a calculated one from the Alexandria database"}, "ground_state": {"method": "r²SCAN", "program": "dft", "energy_above_hull_meV_per_atom": 42, "magnetic_order": "ferromagnetic"}, "notes_on_the_results": {"notes": ["By Löwdin's projections, V's d orbitals hold 3.56 electrons, and dxy + dx²−y² − (dxz + dyz)/2 − dz² is −0.49, with z along the axis of Vzz. These counts move charge from anions to cations, so they compare only between sites with like neighbours, and to about 0.03 electron. A positive imbalance makes Vzz more positive, but uneven p orbitals, which aren't counted, often outweigh it.", "The remaining notes are on the crystal's structure and ground state.", "The crystal's relaxation began in space group R3m with 14 atoms in the primitive cell, and ended within 0.03 Å of the higher symmetry of space group R-3m.", "Calculated moments can open a gap as narrow as this crystal's in one that is really a metal, as r²SCAN's do in TaSe₂, though a real gap may also be wider."]}, "run_times": {"this_property": ["r²SCAN single point with electric field gradients (14 atoms, 162 k-points, spin-polarised): 74 s on 4 vCPUs (AMD EPYC).", "r²SCAN single point (14 atoms, 162 k-points, spin-polarised): 55 s on 4 vCPUs (AMD EPYC).", "Together these used 8.6 vCPU-minutes."]}}